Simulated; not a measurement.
{"formula": "LaCoO3", "space_group": "C2/c", "property": "spin–orbit splittings at the band edges", "method": {"name": "r²SCAN with spin–orbit coupling", "program": "dft", "known_error": "In our tests on 11 semiconductors with no atom heavier than tellurium, r²SCAN's split-off energies were typically 5% under the measured ones (in Carrier and Wei, arXiv:cond-mat/0403409), while its gaps are usually too narrow, and its spin splittings have had only one test against measurement (Sakano et al., arXiv:1205.3005)."}, "notes": ["The bands, and so the gap, were made self-consistent with spin–orbit coupling, with no atom moved.", "The crystal has an inversion, which with time reversal keeps every level twofold, so no band's spins are split.", "The remaining notes are on the crystal's structure and ground state.", "A crystal with this formula and space group has been made, but this one began from another, predicted structure, and needn't have the same arrangement of atoms.", "In a compound of low-spin Fe, Co or Ni without moments, the gap in r²SCAN+U can be too wide as well as too narrow."], "values": {"r²SCAN_gap_without_the_coupling_eV": 1.44, "r²SCAN_gap_with_the_coupling_eV": 1.44, "valence_top_at": "Γ", "conduction_bottom_at": "Γ", "valence_spin_splitting_meV": 0, "valence_spin_splitting_coefficient_α_eV_Å": 0, "conduction_spin_splitting_meV": 0, "conduction_spin_splitting_coefficient_α_eV_Å": 0}, "measured": ["Measured on LaCoO3 (rhombohedral distorted perovskite, R-3c): band gap 0.6 eV.", "Measured on LaCoO3 (perovskite, R-3c): band gap 0.8 eV (approximate value).", "Measured on LaCoO3 (R-3c): band gap 0.3 eV."], "structure": {"cell": {"a": 5.331, "b": 9.175, "c": 4.827, "beta": 100.44}, "sites": [["La", "4e", 0, 0.3327, 0.25], ["Co", "4a", 0, 0, 0], ["O", "4e", 0, 0.8384, 0.25], ["O", "8f", 0.2441, 0.0795, 0.3058]], "relaxed_in": "r²SCAN+U (U = 2.3 eV on Co)", "starting_structure": "a calculated one from the Alexandria database"}, "ground_state": {"method": "r²SCAN+U", "program": "dft", "energy_above_hull_meV_per_atom": 56, "magnetic_order": "none"}, "notes_on_the_results": {"notes": ["Without the coupling, neither edge is a threefold level that lies clear of the other bands, so no split-off energy is given.", "The remaining notes are on the crystal's structure and ground state.", "The crystal lies 56 meV per atom above another structure of this formula, one from the Materials Project in space group R-3c."]}, "run_times": {"this_property": ["r²SCAN single point, 2 runs (10 atoms): 8 s (80 k-points) and 18 s (336 k-points) on 4 vCPUs (AMD EPYC).", "r²SCAN single point with band energies, 2 runs (10 atoms, 80 k-points): 10 s (bands at 5 k-points) and 18 s (bands at 156 k-points) on 4 vCPUs (AMD EPYC).", "r²SCAN+SOC single point with band energies (10 atoms, 80 k-points, with a search for the band edges over many further k-points): 12 s on 16 vCPUs (AMD EPYC).", "Together these used 6.8 vCPU-minutes."]}}